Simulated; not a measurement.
{"material": "amorphous SiO₂/largely crystalline HfO₂ with an oxide layer of 75% Sn and 25% Ga", "family": "dipole layers between amorphous silica and largely crystalline hafnia", "design": {"dopant": "Sn", "codopant": "Ga", "share": 25}, "added_cations_1e14_per_cm2": {"Ga": 1.81, "Sn": 5.44}, "method": "Learned potentials made this structure. NEP89 quenched the two films, and PET-MAD relaxed them, and then, with every mass set to 25 u, melted the middle of the stack at 5000 K, held it at 3200 K for 4.5 ps, cooled it to 1400 K in 9 ps and then to 100 K, and relaxed it. r²SCAN at 500 eV (PAW, Γ point, dipole correction) then relaxed it for up to 12 steps, towards 0.12 eV/Å. Atoms tagged 0 stayed where the potentials put them, and those tagged 2 moved as one body. The undoped stacks' and crystalline oxides' values were calculated beforehand in the DFT code, with the same PAW files. A threshold shift is the vacuum step of a blank, which is the same stack with a layer of HfO₂, less this stack's.", "check_against_measurements": "This method missed its check: for six elements, differences between mean shifts were 0.32 V off, where 0.25 was allowed and predicting no change gives 0.44. That supports a large change's direction, and not its size. The other quantities are unchecked. No measured shift was compared for Ga. No measured shift was compared for Sn.", "limits": "There is no silicon channel, gate metal or fixed charge, and the layer was put at the interface by hand. The potentials have no explicit long-range electrostatics. PET-MAD's energies favour large dipoles more than r²SCAN's do, so it probably exaggerates differences between layers. The slab's free faces can set its gap. The melt's height is fixed by an assumed volume for each oxide, which the added thickness mostly repeats.", "note": "This is one small glass. Its step scatters from glass to glass by 0.6 to 1.2 V, depending on the layer, so only the mean of many is a prediction. A state's shares are as the DFT code divides it among the atoms, and another division would give other shares.", "zero_of_the_shifts": "The blank only adds HfO₂ to HfO₂, which should shift nothing, yet its vacuum step lies 0.26 ± 0.05 V from that of the stack with no layer, for an unknown cause. So the zero of these shifts is unsure by about that much, and those from the blank were mostly more negative than the measured ones.", "threshold_shift_of_all_cells_V": {"mean": 0.114, "standard_error": 0.069, "cells": 120, "mean_from_the_stack_with_no_layer": 0.375}, "r2SCAN": {"vacuum_step_hafnia_less_silica_eV": -2.35, "slab_gap_eV": 2.664, "highest_filled_state_shares": {"Si": 0.03, "O": 0.95, "Hf": 0.0, "Sn": 0.01, "Ga": 0.01}, "lowest_empty_state_shares": {"Si": 0.03, "O": 0.59, "Hf": 0.03, "Sn": 0.35, "Ga": 0.01}, "threshold_shift_V": 0.806, "largest_force_left_eV_per_angstrom": 0.08, "dopants": {"Ga": {"effective_coordination_number": 3.91, "oxygen_bond_angstrom": 1.836, "share_of_its_oxygens_on_Si": 0.88, "share_of_its_oxygens_on_Hf": 0.0}, "Sn": {"effective_coordination_number": 4.37, "oxygen_bond_angstrom": 2.0, "share_of_its_oxygens_on_Si": 0.55, "share_of_its_oxygens_on_Hf": 0.36}}, "Si_O_Si_bridges": 39, "oxygens_on_one_Si": 18, "O_O_bonds": 0}, "structure_from_the_learned_potentials": {"cell_angstrom": [10.5, 10.5, 29.0], "elements": "Si O Si Si Si O O O O Si O O Si O O O O O Si O O Si O O Si Si O Si O Si O O O O Si O O Si O Si O O O Si Si O Si Si Si O Si O O O Si O O O O O O O O Si O O O O O Si O O Hf O Hf O O O O O O Hf O O O Hf Hf O Hf O O Hf Hf Hf O O Hf O Hf O O Hf Hf Hf O Hf O O O Hf O O Hf Hf Hf O O O O O O Hf O O Hf O O O O O O O O O O Hf O O Hf Hf O O O O O Sn O Ga Ga Sn Sn O O Sn O O O O O O O O O O Sn Sn O", "tags": "00001001110001000001110011011001110110111000011011000011100110111100100022121212221221212222211121112112212222112212212112211122222111111211111111111111111111111111111", "positions_angstrom": [[8.664, 9.329, 6.222], [10.185, 8.838, 6.161], [7.684, 6.596, 6.075], [7.259, 2.282, 8.501], [6.734, 6.98, 15.492], [2.057, 10.131, 6.143], [5.978, 1.662, 7.707], [3.19, 6.338, 12.071], [5.501, 7.445, 11.797], [2.82, 2.388, 9.047], [9.453, 3.037, 5.228], [3.985, 9.291, 7.618], [4.941, 5.082, 6.248], [10.075, 9.528, 10.214], [10.035, 4.465, 7.477], [1.264, 8.725, 8.206], [8.048, 9.364, 7.742], [1.68, 3.224, 8.274], [7.469, 8.053, 8.541], [9.006, 4.423, 14.988], [3.723, 7.365, 9.71], [3.629, 3.598, 15.87], [6.226, 5.941, 5.732], [8.746, 0.332, 5.611], [5.294, 4.372, 9.153], [4.361, 6.575, 11.018], [8.416, 2.32, 7.385], [8.79, 9.034, 11.068], [4.202, 3.196, 9.19], [5.539, 1.998, 6.161], [4.389, 0.881, 5.891], [0.84, 5.201, 12.608], [0.508, 7.196, 10.518], [7.586, 1.38, 9.749], [3.386, 0.126, 6.932], [2.514, 1.92, 10.56], [0.612, 4.755, 9.958], [2.026, 5.938, 6.095], [7.825, 10.196, 11.626], [5.318, 8.072, 13.284], [6.79, 3.764, 8.998], [6.88, 1.986, 5.238], [7.811, 8.13, 5.474], [4.512, 8.522, 8.919], [0.859, 4.606, 8.391], [3.527, 3.571, 12.356], [3.539, 2.097, 11.824], [1.22, 8.806, 6.585], [0.175, 5.746, 11.16], [5.161, 5.284, 10.459], [9.922, 4.499, 5.848], [8.8, 5.603, 5.453], [1.813, 5.718, 7.696], [5.887, 7.891, 8.4], [8.246, 8.595, 13.821], [9.152, 5.291, 11.592], [5.498, 6.879, 14.439], [4.932, 5.23, 7.851], [3.539, 5.602, 5.63], [2.085, 9.282, 10.884], [2.928, 1.068, 12.951], [0.9, 5.006, 5.332], [4.928, 9.696, 9.995], [0.952, 8.683, 9.899], [7.944, 8.063, 10.068], [8.211, 7.175, 14.713], [4.967, 3.49, 5.937], [1.839, 7.519, 5.842], [8.569, 8.739, 19.668], [8.409, 1.913, 5.814], [7.998, 6.759, 7.689], [3.024, 1.074, 8.176], [6.137, 5.269, 22.246], [7.249, 3.519, 21.956], [4.426, 0.046, 19.616], [9.97, 0.016, 21.758], [0.638, 5.291, 20.001], [7.58, 1.77, 23.77], [8.589, 6.787, 17.828], [4.771, 1.766, 23.722], [9.969, 3.512, 21.754], [3.473, 0.016, 23.345], [6.022, 6.942, 18.421], [2.001, 0.015, 21.953], [7.251, 0.021, 21.956], [1.938, 8.743, 18.599], [0.886, 1.766, 22.235], [8.602, 1.852, 19.548], [0.887, 8.766, 22.238], [2.329, 8.767, 23.768], [2.328, 1.769, 23.761], [8.725, 3.516, 23.343], [0.887, 5.265, 22.236], [9.959, 3.55, 19.585], [0.646, 7.168, 18.257], [0.578, 8.824, 20.169], [6.138, 8.77, 22.244], [5.849, 5.196, 20.151], [9.744, 7.019, 19.672], [7.609, 1.988, 16.26], [4.721, 0.019, 21.762], [4.459, 6.999, 19.686], [1.915, 5.406, 18.186], [8.724, 0.018, 23.345], [7.582, 5.267, 23.772], [1.798, 1.556, 17.931], [10.023, 1.767, 23.714], [4.772, 5.268, 23.721], [2.0, 7.016, 21.954], [6.135, 1.769, 22.245], [5.882, 0.028, 18.16], [0.311, 1.453, 16.113], [3.474, 7.015, 23.346], [3.471, 3.516, 23.345], [9.758, 0.021, 19.636], [9.968, 7.015, 21.754], [4.771, 8.766, 23.718], [1.024, 3.427, 18.27], [2.328, 5.266, 23.767], [0.582, 1.669, 20.039], [5.813, 8.839, 20.055], [8.727, 7.016, 23.346], [7.581, 8.772, 23.772], [5.803, 1.744, 20.08], [4.51, 3.578, 19.563], [3.152, 7.136, 18.086], [4.72, 7.017, 21.761], [10.023, 5.264, 23.711], [4.72, 3.516, 21.762], [2.0, 3.518, 21.95], [10.023, 8.762, 23.714], [1.265, 9.957, 14.011], [0.581, 10.368, 18.131], [8.916, 9.788, 14.673], [3.347, 5.212, 19.791], [7.004, 8.761, 18.312], [8.583, 5.3, 20.008], [7.249, 7.02, 21.961], [7.027, 1.694, 18.345], [7.184, 5.263, 18.556], [2.698, 2.166, 15.968], [6.668, 8.302, 16.397], [6.127, 3.505, 18.217], [8.863, 4.082, 17.83], [5.143, 3.176, 15.456], [9.067, 0.604, 16.036], [3.316, 8.784, 20.047], [2.48, 9.644, 12.651], [2.652, 4.946, 13.089], [6.242, 0.392, 10.756], [1.468, 1.373, 14.383], [7.607, 3.202, 13.267], [3.998, 8.942, 13.38], [9.488, 3.974, 13.056], [3.536, 4.148, 17.438], [3.084, 10.347, 18.009], [3.336, 1.93, 19.325], [8.411, 10.457, 17.809], [6.91, 5.463, 16.203], [2.956, 4.62, 14.849], [0.194, 2.463, 13.348], [0.936, 5.442, 16.398], [5.082, 1.655, 11.607], [6.677, 8.946, 13.572], [7.019, 3.604, 15.092], [9.535, 5.542, 16.502], [9.118, 8.271, 12.488]]}, "structure_after_r2SCAN": {"cell_angstrom": [10.5, 10.5, 29.0], "elements": "Si O Si Si Si O O O O Si O O Si O O O O O Si O O Si O O Si Si O Si O Si O O O O Si O O Si O Si O O O Si Si O Si Si Si O Si O O O Si O O O O O O O O Si O O O O O Si O O Hf O Hf O O O O O O Hf O O O Hf Hf O Hf O O Hf Hf Hf O O Hf O Hf O O Hf Hf Hf O Hf O O O Hf O O Hf Hf Hf O O O O O O Hf O O Hf O O O O O O O O O O Hf O O Hf Hf O O O O O Sn O Ga Ga Sn Sn O O Sn O O O O O O O O O O Sn Sn O", "tags": "00001001110001000001110011011001110110111000011011000011100110111100100022121212221221212222211121112112212222112212212112211122222111111211111111111111111111111111111", "positions_angstrom": [[8.664, 9.329, 6.222], [10.185, 8.838, 6.161], [7.684, 6.596, 6.075], [7.259, 2.282, 8.501], [6.339, 6.997, 15.282], [2.057, 10.131, 6.143], [5.978, 1.662, 7.707], [3.009, 6.318, 11.907], [5.31, 7.491, 11.623], [2.814, 2.385, 9.033], [9.453, 3.037, 5.228], [3.985, 9.291, 7.618], [4.941, 5.082, 6.248], [10.023, 9.582, 10.22], [10.035, 4.465, 7.477], [1.264, 8.725, 8.206], [8.048, 9.364, 7.742], [1.68, 3.224, 8.274], [7.469, 8.053, 8.541], [8.571, 4.459, 14.701], [3.643, 7.344, 9.578], [3.254, 3.671, 15.664], [6.226, 5.941, 5.732], [8.746, 0.332, 5.611], [5.283, 4.353, 9.14], [4.211, 6.542, 10.891], [8.416, 2.32, 7.385], [8.736, 9.074, 11.058], [4.216, 3.154, 9.194], [5.539, 1.998, 6.161], [4.389, 0.881, 5.891], [0.587, 5.274, 12.546], [0.331, 7.214, 10.423], [7.55, 1.374, 9.761], [3.386, 0.126, 6.932], [2.45, 1.94, 10.538], [0.599, 4.759, 9.952], [2.026, 5.938, 6.095], [7.763, 10.223, 11.654], [5.087, 8.086, 13.096], [6.789, 3.761, 9.012], [6.88, 1.986, 5.238], [7.811, 8.13, 5.474], [4.512, 8.522, 8.919], [0.859, 4.606, 8.391], [3.35, 3.552, 12.437], [3.419, 2.097, 11.836], [1.22, 8.806, 6.585], [0.006, 5.767, 11.065], [5.07, 5.25, 10.449], [9.922, 4.499, 5.848], [8.8, 5.603, 5.453], [1.813, 5.718, 7.696], [5.887, 7.891, 8.4], [8.038, 8.586, 13.721], [8.953, 5.289, 11.366], [5.211, 6.815, 14.153], [4.932, 5.23, 7.851], [3.539, 5.602, 5.63], [2.009, 9.239, 10.844], [2.719, 1.068, 12.911], [0.9, 5.006, 5.332], [4.897, 9.701, 10.007], [0.866, 8.687, 9.852], [7.906, 8.086, 10.075], [7.925, 7.164, 14.652], [4.967, 3.49, 5.937], [1.839, 7.519, 5.842], [8.002, 8.833, 19.399], [8.409, 1.913, 5.814], [7.998, 6.759, 7.689], [3.024, 1.074, 8.176], [5.551, 5.366, 21.914], [6.662, 3.616, 21.623], [3.87, 0.136, 19.284], [9.384, 0.113, 21.426], [0.078, 5.414, 19.664], [6.993, 1.866, 23.437], [8.034, 6.922, 17.554], [4.184, 1.863, 23.389], [9.383, 3.608, 21.422], [2.886, 0.113, 23.012], [5.468, 7.017, 18.11], [1.414, 0.112, 21.62], [6.664, 0.118, 21.624], [1.389, 8.835, 18.235], [0.299, 1.863, 21.903], [8.067, 1.961, 19.198], [0.301, 8.863, 21.905], [1.742, 8.864, 23.435], [1.742, 1.866, 23.428], [8.139, 3.613, 23.01], [0.301, 5.362, 21.904], [9.415, 3.666, 19.243], [0.09, 7.262, 17.917], [0.029, 8.929, 19.819], [5.552, 8.867, 21.912], [5.281, 5.286, 19.822], [9.192, 7.119, 19.347], [7.2, 2.038, 15.973], [4.135, 0.116, 21.429], [3.89, 7.081, 19.354], [1.367, 5.508, 17.846], [8.138, 0.115, 23.012], [6.995, 5.364, 23.44], [1.258, 1.659, 17.667], [9.436, 1.864, 23.382], [4.185, 5.364, 23.388], [1.413, 7.113, 21.622], [5.548, 1.866, 21.913], [5.319, 0.093, 17.827], [-0.116, 1.619, 15.824], [2.887, 7.112, 23.014], [2.884, 3.613, 23.012], [9.198, 0.103, 19.317], [9.381, 7.112, 21.422], [4.185, 8.863, 23.385], [0.534, 3.545, 17.986], [1.742, 5.363, 23.434], [0.043, 1.742, 19.686], [5.246, 8.921, 19.737], [8.141, 7.113, 23.013], [6.995, 8.869, 23.439], [5.259, 1.812, 19.754], [3.959, 3.686, 19.222], [2.605, 7.225, 17.748], [4.134, 7.113, 21.429], [9.436, 5.361, 23.378], [4.134, 3.613, 21.43], [1.414, 3.615, 21.617], [9.437, 8.858, 23.381], [0.979, 9.993, 13.874], [-0.022, 10.465, 17.755], [8.676, 9.733, 14.645], [2.775, 5.314, 19.487], [6.46, 8.831, 18.02], [8.027, 5.396, 19.72], [6.663, 7.117, 21.629], [6.474, 1.756, 18.031], [6.66, 5.35, 18.253], [2.283, 2.279, 15.735], [6.169, 8.35, 16.104], [5.646, 3.58, 17.928], [8.404, 4.249, 17.515], [4.762, 3.212, 15.247], [8.688, 0.683, 15.862], [2.748, 8.873, 19.696], [2.283, 9.671, 12.592], [2.4, 4.991, 12.956], [6.174, 0.434, 10.766], [1.132, 1.428, 14.161], [7.289, 3.132, 12.983], [3.8, 8.974, 13.296], [9.158, 3.961, 12.824], [3.108, 4.203, 17.232], [2.512, 10.458, 17.693], [2.801, 2.01, 19.05], [7.851, 10.523, 17.54], [6.497, 5.484, 15.964], [2.632, 4.807, 14.743], [-0.091, 2.478, 13.041], [0.4, 5.544, 16.07], [4.96, 1.611, 11.68], [6.476, 8.901, 13.428], [6.621, 3.615, 14.772], [8.999, 5.73, 16.152], [9.004, 8.247, 12.467]]}, "run_times": ["melt and quench of 2 cells with the learned potential PET-MAD, 64 runs (167 atoms): 2,105 to 6,058 s each on 4 vCPUs (AMD EPYC, Intel Xeon).", "r²SCAN relaxation, 128 runs (167 atoms): 113 to 1,350 s each on 16 vCPUs (AMD EPYC, Intel Xeon).", "HSE06 single point, 4 runs (167 atoms): 551 to 1,048 s each on 16 vCPUs (Intel Xeon)."]}